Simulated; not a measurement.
{"formula": "Ti2CrNiIr2Al2", "space_group": "P-4m2", "property": "magnetic moments under pressure", "method": {"name": "r²SCAN, from cells of slightly less and more volume with the shape and atoms relaxed, at 0 K", "program": "dft", "known_error": "In our tests of r²SCAN on three strongly magnetic metals, the net moment's fall with pressure was within 12% of the measured one in two of them, but three times too small in YFe₂, and in 29 crystals whose d ln m/d ln V was 1 or more, another meta-GGA found no magnetic order in half, and typically differed by a factor of two in the rest."}, "notes": ["The values leave out spin–orbit coupling.", "The remaining notes are on the crystal's structure and ground state.", "r²SCAN can give a metal moments that are too large, or that the real one lacks, and can choose the wrong order."], "caution": "Some of these results are doubtful; see the notes after them.", "values": {"log_moment_slope_with_log_volume": 2.05, "hydrostatic_bulk_modulus_GPa": 196}, "structure": {"cell": {"a": 4.263, "c": 6.046}, "sites": [["Ti", "2g", 0, 0.5, 0.251], ["Cr", "1a", 0, 0, 0], ["Ni", "1c", 0.5, 0.5, 0.5], ["Ir", "1b", 0.5, 0.5, 0], ["Ir", "1d", 0, 0, 0.5], ["Al", "2g", 0, 0.5, 0.7436]], "relaxed_in": "r²SCAN", "starting_structure": "a calculated one from the Open Quantum Materials Database"}, "ground_state": {"method": "r²SCAN", "program": "dft", "energy_above_hull_meV_per_atom": 0, "magnetic_order": "ferrimagnetic"}, "notes_on_the_results": {"notes": ["With 2% less and more volume (steps of 0.02 in ln V), and the shape and atoms relaxed, in the same magnetic order, the pressure changes by +4.10 and −3.75 GPa, which is a bulk modulus of 196 GPa. Each 1% of volume changes a by 0.33% and c by 0.34%.", "The integral of the spin density's size, which is 0.52 μB per atom, changes by −4.14% when squeezed and by +4.07% when stretched, so d ln m/d ln V is 2.05. The net moment changes by −0.028 and +0.036 μB per formula unit.", "Its elastic constants didn't settle whether the structure is mechanically stable, and these results are for it with its symmetry kept."]}, "run_times": {"this_property": ["r²SCAN relaxation in a fixed cell, 7 runs (8 atoms, 768 k-points, spin-polarised): from 9 s (2 steps) to 49 s (4 steps) on 16 vCPUs, summing to 2.5 min."]}}